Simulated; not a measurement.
{"formula": "LiPbBiF8", "space_group": "I-4", "property": "spin–orbit splittings at the band edges", "method": {"name": "r²SCAN with spin–orbit coupling", "program": "dft", "known_error": "In our tests on 11 semiconductors with no atom heavier than tellurium, r²SCAN's split-off energies were typically 5% under the measured ones (in Carrier and Wei, arXiv:cond-mat/0403409), while its gaps are usually too narrow, and its spin splittings have had only one test against measurement (Sakano et al., arXiv:1205.3005)."}, "notes": ["The bands, and so the gap, were made self-consistent with spin–orbit coupling, with no atom moved.", "Coordinates of k are in the reciprocal axes of the conventional cell.", "The remaining notes are on the crystal's structure and ground state.", "The gap of a halide in r²SCAN is typically 25 to 35% too narrow, by our tests."], "values": {"r²SCAN_gap_without_the_coupling_eV": 3.04, "r²SCAN_gap_with_the_coupling_eV": 3.01, "valence_top_at": "near k = (0.01, 0, 0.99)", "conduction_bottom_at": "near k = (0.04, 0.04, 1)", "valence_spin_splitting_meV": 0, "valence_spin_splitting_coefficient_α_eV_Å": "under 0.05", "conduction_spin_splitting_meV": 15, "conduction_spin_splitting_coefficient_α_eV_Å": 0.11}, "structure": {"cell": {"a": 5.313, "c": 10.589}, "sites": [["Li", "2a", 0, 0, 0], ["Pb", "2c", 0, 0.5, 0.25], ["Bi", "2b", 0, 0, 0.5], ["F", "8g", 0.1453, 0.2882, 0.0781], ["F", "8g", 0.1856, 0.8053, 0.6788]], "relaxed_in": "r²SCAN", "starting_structure": "a calculated one, made by putting other elements into a structure from the Materials Project or the Crystallography Open Database and relaxing it with the learned potential PET-OMat"}, "ground_state": {"method": "r²SCAN", "program": "dft", "energy_above_hull_meV_per_atom": 23, "magnetic_order": "none"}, "notes_on_the_results": {"notes": ["Without the coupling, neither edge is a threefold level that lies clear of the other bands, so no split-off energy is given.", "Spins at the valence edge: the band's two branches lie within 1 meV of each other. Near the zone-boundary point k = (0, 0, 1) they have no splitting that is linear in k, or one with a coefficient under 0.05 eV Å. The fit gives about 0.019, which is too small to be resolved here.", "Spins at the conduction edge: the band's two branches lie 15 meV apart. The edge lies 0.070 Å⁻¹ from the zone-boundary point k = (0, 0, 1), where time reversal makes them meet, and 3.3 meV lower than the band there. Near that point they part by 2αk, with a linear coefficient α of 0.11 eV Å across [0 0 1] and next to nothing along it. The spins turn the opposite way to k as k goes round the point, in Dresselhaus's pattern. Their component along any one axis makes up at most 50% of their squared length, with each direction of k weighted by its splitting squared. Rashba's pattern makes up 0% of the spins' squared length, with the same weights."]}, "run_times": {"this_property": ["r²SCAN+SOC single point with band energies (11 atoms, 75 k-points, with a search for the band edges over many further k-points): 29 s on 16 vCPUs (Intel Xeon)."]}}